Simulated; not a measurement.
{"formula": "C10H17NO6", "space_group": "P2_1", "property": "spin–orbit splittings at the band edges", "method": {"name": "r²SCAN with spin–orbit coupling", "program": "dft", "known_error": "In our tests on 11 semiconductors with no atom heavier than tellurium, r²SCAN's split-off energies were typically 5% under the measured ones (in Carrier and Wei, arXiv:cond-mat/0403409), while its gaps are usually too narrow, and its spin splittings have had only one test against measurement (Sakano et al., arXiv:1205.3005)."}, "notes": ["The bands, and so the gap, were made self-consistent with spin–orbit coupling, with no atom moved.", "Coordinates of k are in the reciprocal axes of the conventional cell.", "The remaining notes are on the crystal's structure and ground state.", "In a crystal of molecules, the gap in r²SCAN+rVV10 was typically 35 to 45% narrower than by G₀W₀ in our tests."], "values": {"r²SCAN_gap_without_the_coupling_eV": 5.07, "r²SCAN_gap_with_the_coupling_eV": 5.07, "valence_top_at": "zone-boundary point k = (0.5, 0, 0)", "conduction_bottom_at": "Γ", "valence_spin_splitting_meV": 0, "valence_spin_splitting_coefficient_α_eV_Å": "under 0.05", "conduction_spin_splitting_meV": 0, "conduction_spin_splitting_coefficient_α_eV_Å": "under 0.05"}, "structure": {"cell": {"a": 6.063, "b": 6.639, "c": 13.55, "beta": 100.23}, "sites": [["C", "2a", 0.0264, 0, 0.3579], ["C", "2a", 0.0352, 0.4634, 0.7534], ["C", "2a", 0.0773, 0.09, 0.793], ["C", "2a", 0.1796, 0.5204, 0.5915], ["C", "2a", 0.196, 0.29, 0.7831], ["C", "2a", 0.2156, 0.6272, 0.9796], ["C", "2a", 0.2864, 0.7301, 0.5955], ["C", "2a", 0.3056, 0.5643, 0.887], ["C", "2a", 0.3726, 0.266, 0.7155], ["C", "2a", 0.4636, 0.1474, 0.1169], ["H", "2a", 0.0175, 0.6065, 0.146], ["H", "2a", 0.0491, 0.563, 0.9768], ["H", "2a", 0.1068, 0.2888, 0.3387], ["H", "2a", 0.118, 0.9393, 0.2152], ["H", "2a", 0.1234, 0.87, 0.3907], ["H", "2a", 0.1257, 0.4894, 0.5114], ["H", "2a", 0.1557, 0.8436, 0.5765], ["H", "2a", 0.2021, 0.972, 0.8118], ["H", "2a", 0.2191, 0.5841, 0.2934], ["H", "2a", 0.2039, 0.7911, 0.9816], ["H", "2a", 0.3262, 0.579, 0.0479], ["H", "2a", 0.3485, 0.114, 0.0474], ["H", "2a", 0.3796, 0.7641, 0.6703], ["H", "2a", 0.4007, 0.0832, 0.1806], ["H", "2a", 0.4214, 0.1993, 0.4441], ["H", "2a", 0.4642, 0.3399, 0.5851], ["H", "2a", 0.4719, 0.3106, 0.1264], ["O", "2a", 0.0669, 0.536, 0.2976], ["O", "2a", 0.1685, 0.1695, 0.3777], ["O", "2a", 0.1572, 0.6315, 0.7988], ["O", "2a", 0.3035, 0.3478, 0.8813], ["O", "2a", 0.4282, 0.7412, 0.523], ["O", "2a", 0.4672, 0.6503, 0.2568], ["N", "2a", 0.3472, 0.3679, 0.6293]], "relaxed_in": "r²SCAN+rVV10", "starting_structure": "a measured one from the Crystallography Open Database"}, "ground_state": {"method": "r²SCAN+rVV10", "program": "dft", "energy_above_hull_meV_per_atom": 186, "magnetic_order": "none"}, "notes_on_the_results": {"notes": ["Without the coupling, neither edge is a threefold level that lies clear of the other bands, so no split-off energy is given.", "Spins at the valence edge: the band's two branches lie within 1 meV of each other. Near the zone-boundary point k = (0.5, 0, 0) they have no splitting that is linear in k, or one with a coefficient under 0.05 eV Å.", "Spins at the conduction edge: the band's two branches lie within 1 meV of each other. Near Γ they have no splitting that is linear in k, or one with a coefficient under 0.05 eV Å."]}, "run_times": {"this_property": ["r²SCAN single point, 2 runs (68 atoms): 16 s (24 k-points) and 37 s (72 k-points) on 16 vCPUs (Intel Xeon).", "r²SCAN single point with band energies, 2 runs (68 atoms, 24 k-points): 41 s (bands at 26 k-points) and 45 s (bands at 55 k-points) on 16 vCPUs (Intel Xeon).", "r²SCAN+SOC single point with band energies (68 atoms, 24 k-points, with a search for the band edges over many further k-points): 2.5 min on 16 vCPUs (Intel Xeon).", "Together these used 77 vCPU-minutes."]}}